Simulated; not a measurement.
{"formula": "Rb3Hg2F7", "space_group": "I4/mmm", "property": "band gap", "method": {"name": "HSE06, without phonons or spin–orbit coupling, but for the values that name the coupling", "program": "dft", "known_error": "In our tests on 150 semiconductors to which it gave 1 to 4 eV, HSE06 missed the measured gap by 0.3 eV on average, and was up to about 1 eV too narrow in ionic ones."}, "notes": ["HSE06's band edges were sought on its k-mesh, at points where the ground state's bands lie at or near their edges, and where its own levels pointed to a narrower gap. So a place that symmetry doesn't fix is usually taken from those bands, and is only rough.", "The change that spin–orbit coupling makes to the gap is from HSE06 made self-consistent with it.", "In our tests on 16 gaps under 4 eV, HSE06 with the coupling was 0.2 eV narrower than measured on average, and it can be 1 eV narrower in an ionic crystal.", "Coordinates of k are in the reciprocal axes of the conventional cell."], "values": {"band_gap_eV": 3.02, "gap_type": "indirect", "valence_top_at": "zone-boundary point k = (0.5, 0.5, 0)", "conduction_bottom_at": "Γ", "least_direct_gap_eV": 4.68, "least_direct_gap_at": "near k = (0.18, 0, 0)", "band_gap_with_spin_orbit_eV": 2.9, "least_direct_gap_with_spin_orbit_eV": 4.55}, "structure": {"cell": {"a": 4.569, "c": 22.638}, "sites": [["Rb", "2a", 0, 0, 0], ["Rb", "4e", 0, 0, 0.1817], ["Hg", "4e", 0, 0, 0.3999], ["F", "2b", 0, 0, 0.5], ["F", "4e", 0, 0, 0.3011], ["F", "8g", 0, 0.5, 0.0961]], "relaxed_in": "r²SCAN", "starting_structure": "a calculated one, made by putting other elements into a structure from the Materials Project or the Crystallography Open Database and relaxing it with the learned potential PET-OMat"}, "ground_state": {"method": "r²SCAN", "program": "dft", "energy_above_hull_meV_per_atom": 4, "band_gap_eV": 1.81, "band_gap_with_spin_orbit_eV": 1.69, "magnetic_order": "none"}, "run_times": {"this_property": ["HSE06 single point with band energies, 2 runs (12 atoms): 11 s (49 k-points, bands at 7 k-points) and 17 s (25 k-points, bands at 2 k-points) on 16 vCPUs.", "HSE06+SOC single point with band energies (12 atoms, 25 k-points, bands at 2 k-points): 73 s on 16 vCPUs (Intel Xeon).", "Together these used 27 vCPU-minutes."]}}